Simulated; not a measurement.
{"formula": "Ti6ZnSn", "space_group": "P-6m2", "property": "a calculation that gave no result", "of": {"calculation": "magnetocrystalline anisotropy", "settings": {"functional": "r2SCAN", "self-consistent": false}}, "method": {"name": "magnetocrystalline anisotropy, for the crystal as relaxed in r²SCAN", "program": "dft"}, "caution": "The crystal's structure or ground state is in some doubt; see the notes after the results.", "structure": {"cell": {"a": 5.79, "c": 4.725}, "sites": [["Ti", "3j", 0.4999, 0.5001, 0], ["Ti", "3k", 0.8354, 0.1646, 0.5], ["Zn", "1a", 0, 0, 0], ["Sn", "1d", "1/3", "2/3", 0.5]], "relaxed_in": "r²SCAN", "starting_structure": "a calculated one from the Alexandria database"}, "ground_state": {"method": "r²SCAN", "program": "dft", "energy_above_hull_meV_per_atom": 30, "magnetic_order": "ferrimagnetic", "kind_of_order_is_decided_in_this_method": false}, "notes_on_the_results": {"notes": ["The anisotropy is not settled, since the spins' response to spin–orbit coupling could not be solved.", "The remaining notes are on the crystal's structure and ground state.", "DFT often gives a metal weak moments that the real one lacks, so this one's may not be real."]}, "run_times": {"this_calculation": ["r²SCAN single point with force-theorem magnetic anisotropy, stopped by an error (8 atoms, 392 k-points, spin-polarised): 52 s on 16 vCPUs (Intel Xeon)."]}}